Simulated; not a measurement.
{"formula": "C9H10Br2N2O3", "space_group": "P-1", "property": "refractive index and optical absorption", "method": {"name": "r²SCAN+rVV10 by independent particles, moved to HSE06's gap, without excitons, local fields, phonons or spin–orbit coupling", "program": "dft", "known_error": "In our tests on three crystals of molecules or rare-gas atoms the refractive index was 6 to 9% too high, partly because their relaxed cells are denser than the measured ones."}, "notes": ["Local fields, which are strong in a molecule or a molecular ion, would lower the index most along its bonds, and can halve the birefringence, though they hardly changed a carbonate's.", "The onsets rest on HSE06's gap, which is too narrow in such crystals, and leave out excitons, which lower a real edge and so take back much of that error, or reverse it. In our two tests, that gap lay 0.3 and 0.4 eV above the measured edge of absorption.", "Coordinates of k are in the reciprocal axes of the conventional cell.", "The remaining notes are on the crystal's structure and ground state.", "In a crystal of molecules, the gap in r²SCAN+rVV10 was typically 35 to 45% narrower than by G₀W₀ in our tests."], "values": {"refractive_index_at_long_wavelengths": 1.74, "electronic_permittivity": 3.02, "refractive_index_at_589_nm": 1.78, "refractive_index_at_589_nm_by_polarisation": {"at 33° from a": 1.57, "at 60° from b": 1.82, "at 30° from b": 1.92}, "birefringence_at_long_wavelengths": 0.294, "birefringence_at_589_nm": 0.347, "abbe_number": 23, "onset_of_direct_absorption_at_1_per_μm_eV": 4.22, "onset_above_band_gap_eV": 0.01, "onset_of_direct_absorption_at_10_per_μm_eV": 4.26, "direct_absorption_at_589_nm_per_μm": 0, "efficiency_of_an_ideal_solar_cell_0.5_μm_thick_by_direct_absorption_percent": 0.0}, "structure": {"cell": {"a": 7.628, "b": 9.23, "c": 8.896, "alpha": 105.49, "beta": 106.85, "gamma": 95.17}, "sites": [["C", "2i", 0.0084, 0.1996, 0.3627], ["C", "2i", 0.1714, 0.8707, 0.6261], ["C", "2i", 0.1996, 0.2465, 0.945], ["C", "2i", 0.2586, 0.7615, 0.5208], ["C", "2i", 0.2717, 0.5303, 0.0291], ["C", "2i", 0.3896, 0.65, 0.1604], ["C", "2i", 0.4339, 0.4291, 0.2124], ["C", "2i", 0.4933, 0.5865, 0.2759], ["C", "2i", 0.4961, 0.3125, 0.2874], ["H", "2i", 0.0589, 0.2229, 0.9501], ["H", "2i", 0.1443, 0.9666, 0.5772], ["H", "2i", 0.1911, 0.1476, 0.2552], ["H", "2i", 0.1565, 0.6994, 0.4007], ["H", "2i", 0.192, 0.2461, 0.8206], ["H", "2i", 0.2689, 0.9222, 0.7515], ["H", "2i", 0.2516, 0.5493, 0.5733], ["H", "2i", 0.2753, 0.1595, 0.9778], ["H", "2i", 0.3713, 0.8275, 0.5016], ["H", "2i", 0.403, 0.3528, 0.6062], ["O", "2i", 0.0675, 0.1023, 0.2583], ["O", "2i", 0.0906, 0.3302, 0.4412], ["O", "2i", 0.3974, 0.1836, 0.2491], ["N", "2i", 0.2976, 0.3958, 0.0599], ["N", "2i", 0.3343, 0.6508, 0.5982], ["Br", "2i", 0.1012, 0.543, 0.8387], ["Br", "2i", 0.3952, 0.8573, 0.1806]], "relaxed_in": "r²SCAN+rVV10", "starting_structure": "a measured one from the Crystallography Open Database"}, "ground_state": {"method": "r²SCAN+rVV10", "program": "dft", "energy_above_hull_meV_per_atom": 271, "magnetic_order": "none"}, "notes_on_the_results": {"notes": ["Every transition is moved up by 0.77 eV, which makes the least direct gap 4.22 eV, as in HSE06. That is also its band gap, to within 0.02 eV.", "The transition across r²SCAN+rVV10's least direct gap, at a point near k = (0.23, 0.03, −0.11), is weak: its Kane energy 2|p|²/m is 0.32 eV, as a mean over polarisations. The first transition at that point whose mean Kane energy is 1 eV or more lies 0.15 eV higher. But absorption is strong just above that gap, so the transition across the least direct gap doesn't describe the edge.", "Some polarisation reaches 1 per μm at 4.22 eV, and at 4.99 eV all of them do, a spread of 0.77 eV. The first polarisation lies at 35° from b and the last at 21° from c, 74° apart. In between, the strongest absorption falls back to 0.00 per μm, at 4.86 eV.", "Up to 11 eV, the mean ε₂, smoothed by 0.1 eV, has 6 peaks, of which the lowest in energy and the most prominent are 4.1 at 4.5 eV, 1.8 at 6.3 eV, 2.4 at 7.0 eV and 3.4 at 10.7 eV.", "The remaining notes are on the crystal's structure and ground state.", "Its volume ends 6% smaller than in the measured structure from which it began. The calculation leaves out thermal and zero-point expansion."]}, "run_times": {"this_property": ["HSE06 single point with band energies (52 atoms, 12 k-points, bands at 8 k-points): 23 s on 16 vCPUs (AMD EPYC).", "r²SCAN+rVV10 single point with independent-particle optics (52 atoms, 36 k-points, 221 bands, k·p interpolation between the k-points): 69 s on 16 vCPUs (Intel Xeon).", "r²SCAN+rVV10 single point with independent-particle optics (52 atoms, 36 k-points, 1 k-point for the optics, 75 empty bands): 43 s on 16 vCPUs (Intel Xeon).", "Together these used 36 vCPU-minutes."]}}